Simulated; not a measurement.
{"formula": "Ba3PbV4O14", "space_group": "P-1", "property": "electric field gradients and quadrupole couplings", "method": {"name": "r²SCAN", "program": "dft", "known_error": "In our tests on 74 crystals, 83 quadrupole couplings of various elements lay typically 10% from the measured ones, and within 25% four times in five, though small ones can be far off."}, "notes": ["The gradients are for atoms at rest. Vzz is the tensor's principal value of largest size. A coupling is the size of eQVzz/h, for the isotope's tabulated quadrupole moment Q (Stone, IAEA, INDC(NDS)-0833, 2021). A site's number counts its element's sites in the structure's order.", "Spin–orbit coupling is left out, which can move the gradients at and beside Pb. In our tests it moved some heavy elements' by next to nothing, and Bi's in Bi₂Se₃ by over half.", "We haven't compared a gradient at Pb with measurement, so the known error doesn't cover it.", "The remaining notes are on the crystal's structure and ground state.", "In our tests on thirteen oxides of pentavalent V, the gap in r²SCAN was from 13% narrower than the measured one to 30% wider, and more often wider."], "caution": "Some of these results are doubtful; see the notes after them.", "values": {"sites": {"Ba1": {"Vzz_1e21_V_per_m2": 4.56, "asymmetry": 0.19, "isotope": "137Ba", "quadrupole_coupling_size_MHz": 26.0, "highest_NQR_line_MHz": 13.1}, "Ba2": {"Vzz_1e21_V_per_m2": 6.58, "asymmetry": 0.71, "isotope": "137Ba", "quadrupole_coupling_size_MHz": 37.5, "highest_NQR_line_MHz": 20.3}, "Ba3": {"Vzz_1e21_V_per_m2": 8.57, "asymmetry": 0.69, "isotope": "137Ba", "quadrupole_coupling_size_MHz": 48.9, "highest_NQR_line_MHz": 26.3}, "Pb": {"Vzz_1e21_V_per_m2": -18.7, "asymmetry": 0.9}, "V1": {"Vzz_1e21_V_per_m2": -2.33, "asymmetry": 0.65, "Vzz_axis": "towards a neighbouring O", "isotope": "51V", "quadrupole_coupling_size_MHz": 2.93, "highest_NQR_line_MHz": 0.599}, "V2": {"Vzz_1e21_V_per_m2": 1.82, "asymmetry": 0.47, "Vzz_axis": "at 75° to its shortest bond (to O)", "isotope": "51V", "quadrupole_coupling_size_MHz": 2.29, "highest_NQR_line_MHz": 0.48}, "V3": {"Vzz_1e21_V_per_m2": 3.45, "asymmetry": 0.68, "Vzz_axis": "at 54° to its shortest bond (to O)", "isotope": "51V", "quadrupole_coupling_size_MHz": 4.34, "highest_NQR_line_MHz": 0.884}, "V4": {"Vzz_1e21_V_per_m2": 3.08, "asymmetry": 0.85, "Vzz_axis": "towards a neighbouring O", "isotope": "51V", "quadrupole_coupling_size_MHz": 3.87, "highest_NQR_line_MHz": 0.764}, "O1": {"Vzz_1e21_V_per_m2": 2.69, "asymmetry": 0.92, "isotope": "17O", "quadrupole_coupling_size_MHz": 1.66, "highest_NQR_line_MHz": 0.446}, "O2": {"Vzz_1e21_V_per_m2": -2.1, "asymmetry": 0.49, "isotope": "17O", "quadrupole_coupling_size_MHz": 1.3, "highest_NQR_line_MHz": 0.375}, "O3": {"Vzz_1e21_V_per_m2": -1.42, "asymmetry": 0.86, "isotope": "17O", "quadrupole_coupling_size_MHz": 0.877, "highest_NQR_line_MHz": 0.237}, "O4": {"Vzz_1e21_V_per_m2": -2.2, "asymmetry": 0.84, "isotope": "17O", "quadrupole_coupling_size_MHz": 1.36, "highest_NQR_line_MHz": 0.369}, "O5": {"Vzz_1e21_V_per_m2": 3.26, "asymmetry": 0.61, "isotope": "17O", "quadrupole_coupling_size_MHz": 2.02, "highest_NQR_line_MHz": 0.569}, "O6": {"Vzz_1e21_V_per_m2": -1.53, "asymmetry": 0.92, "isotope": "17O", "quadrupole_coupling_size_MHz": 0.947, "highest_NQR_line_MHz": 0.254}, "O7": {"Vzz_1e21_V_per_m2": -2.08, "asymmetry": 0.71, "isotope": "17O", "quadrupole_coupling_size_MHz": 1.29, "highest_NQR_line_MHz": 0.357}, "O8": {"Vzz_1e21_V_per_m2": -1.7, "asymmetry": 0.44, "isotope": "17O", "quadrupole_coupling_size_MHz": 1.05, "highest_NQR_line_MHz": 0.304}, "O9": {"Vzz_1e21_V_per_m2": 3.27, "asymmetry": 0.67, "isotope": "17O", "quadrupole_coupling_size_MHz": 2.02, "highest_NQR_line_MHz": 0.565}, "O10": {"Vzz_1e21_V_per_m2": -3.79, "asymmetry": 0.47, "isotope": "17O", "quadrupole_coupling_size_MHz": 2.35, "highest_NQR_line_MHz": 0.677}, "O11": {"Vzz_1e21_V_per_m2": -2.64, "asymmetry": 0.73, "isotope": "17O", "quadrupole_coupling_size_MHz": 1.64, "highest_NQR_line_MHz": 0.452}, "O12": {"Vzz_1e21_V_per_m2": -1.96, "asymmetry": 0.89, "isotope": "17O", "quadrupole_coupling_size_MHz": 1.22, "highest_NQR_line_MHz": 0.328}, "O13": {"Vzz_1e21_V_per_m2": -2.59, "asymmetry": 0.69, "isotope": "17O", "quadrupole_coupling_size_MHz": 1.6, "highest_NQR_line_MHz": 0.446}, "O14": {"Vzz_1e21_V_per_m2": -2.1, "asymmetry": 0.71, "isotope": "17O", "quadrupole_coupling_size_MHz": 1.3, "highest_NQR_line_MHz": 0.36}}}, "structure": {"cell": {"a": 7.348, "b": 7.343, "c": 13.348, "alpha": 99.24, "beta": 93.84, "gamma": 92.12}, "sites": [["Ba", "2i", 0.0798, 0.3336, 0.3403], ["Ba", "2i", 0.2251, 0.76, 0.1593], ["Ba", "2i", 0.3449, 0.3016, 0.6387], ["Pb", "2i", 0.3425, 0.8963, 0.8716], ["V", "2i", 0.1529, 0.815, 0.421], ["V", "2i", 0.182, 0.2105, 0.0847], ["V", "2i", 0.2361, 0.4251, 0.8921], ["V", "2i", 0.4339, 0.8182, 0.6187], ["O", "2i", 0.0125, 0.1133, 0.1401], ["O", "2i", 0.014, 0.3199, 0.5423], ["O", "2i", 0.0605, 0.9555, 0.3476], ["O", "2i", 0.092, 0.4384, 0.7913], ["O", "2i", 0.1036, 0.3038, 0.9732], ["O", "2i", 0.286, 0.3746, 0.1706], ["O", "2i", 0.2817, 0.6688, 0.3484], ["O", "2i", 0.2974, 0.6808, 0.6761], ["O", "2i", 0.2972, 0.9316, 0.5308], ["O", "2i", 0.3099, 0.6396, 0.9527], ["O", "2i", 0.3349, 0.0419, 0.0517], ["O", "2i", 0.4061, 0.3056, 0.4403], ["O", "2i", 0.4079, 0.2999, 0.8476], ["O", "2i", 0.4731, 0.0123, 0.2906]], "relaxed_in": "r²SCAN", "starting_structure": "a calculated one from the Materials Project"}, "ground_state": {"method": "r²SCAN", "program": "dft", "energy_above_hull_meV_per_atom": 0, "magnetic_order": "none"}, "notes_on_the_results": {"notes": ["By Löwdin's projections, V1's d orbitals hold 3.30 electrons, and dxy + dx²−y² − (dxz + dyz)/2 − dz² is −0.09, with z along the axis of Vzz; V3's d orbitals hold 3.30 electrons, and dxy + dx²−y² − (dxz + dyz)/2 − dz² is +0.13, with z along the axis of Vzz; V4's d orbitals hold 3.30 electrons, and dxy + dx²−y² − (dxz + dyz)/2 − dz² is +0.14, with z along the axis of Vzz. These counts move charge from anions to cations, so they compare only between sites with like neighbours, and to about 0.03 electron. A positive imbalance makes Vzz more positive, but uneven p orbitals, which aren't counted, often outweigh it.", "Where the asymmetry is near 1, Vzz's sign and axis say little."]}, "run_times": {"this_property": ["r²SCAN single point with electric field gradients (44 atoms, 60 k-points): 39 s on 16 vCPUs (AMD EPYC).", "r²SCAN single point (44 atoms, 60 k-points): 59 s on 16 vCPUs (AMD EPYC).", "Together these used 26 vCPU-minutes."]}}